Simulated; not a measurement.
{"step": "Ni(iPr-amd)2* + H* → Ni(iPr-amd)* + HiPr-amd*", "abbreviations": {"HiPr-amd": "N,N'-diisopropylacetamidine, C8H18N2", "iPr-amd": "N,N'-diisopropylacetamidinate, C8H17N2"}, "face": "NiAl(110)", "about": "Part of a network of reactions for the thermal atomic layer deposition of NiAl on itself. The slab was cut from the crystal at rev-vdW-DF2's lattice (a = 2.881 Å), and is 6.2 Å thick, with its lowest 50% of atoms held and Al and Ni outermost. In rev-vdW-DF2 it had the lowest surface energy of 8 endings of 5 low-index faces that aren't polar, each in its smallest cell, at chemical potentials midway between those of the film's equilibria with its two neighbouring solids. In rev-vdW-DF2's tests of this slab with Cl, CO and an adatom, a finer k-mesh than the energies' moved an energy of adsorption by up to 0.02 eV (1.2%), a wider cell (where the site was the same) by 0.01 eV (1.1%), and more held layers by 0.04 eV (2.9%), where the percentages are of those energies' mean size.", "method": "Plane-wave PAW DFT in our DFT code. rev-vdW-DF2 made the structures and vibrations, from starts that learned potentials proposed, and r²SCAN+rVV10, optB88-vdW and RPBE are single points on those structures. optB88-vdW is close kin to rev-vdW-DF2, so their agreement shows little, and RPBE has no dispersion, so it binds large fragments too weakly. A star marks what is adsorbed. Each fragment is alone in its cell on a clean face, where a film that grows is crowded and rough. Energies are electronic, with no zero-point energy unless they say so. The slab is Al56Ni56, with its lowest 56 atoms held, in a cell of 1.64 nm² by 25 Å, with a dipole correction. Its k-mesh is 2×2 shifted for structures and 3×3 for energies, which are extrapolated from a Gaussian smearing of 0.2 eV. Each energy had a search for lower electronic states. rev-vdW-DF2's also tested for a magnet, and the other methods have spin only where it found one. Wavenumbers are with the slab held still, so by the reduced mass the stretch of a bond to one of its atoms is too low, by up to about half where that atom is much the lighter. Reactants and products are each at their lowest found, and apart, from runs that aren't among those timed here. For a metal complex that any cycle doses, a whole silane, H2, O2, O3 and N2O, that is only among the forms in which it lands from the gas. Atoms count as bonded within 1.22 times the sum of their covalent radii plus 0.1 Å, and hollows of different stacking aren't told apart.", "search": "The learned potential PET-MAD began 64 scans, and refined the lowest. Another learned potential climbed from 32 copies of the lowest tops. A second search began from a low pose of Ni(iPr-amd)2* that DFT had relaxed. DFT tried 4 of the lowest paths, and a lower one may exist. Moves between sites and conformers are taken to be faster than the step. One calculator jumped between all these structures, which is the likely cause of any warning on its trajectory's energy.", "known_errors": ["Against 15 barriers of small molecules on Ru, Rh, Ir and NiAl, derived from measurements (three are those of functionals that match molecular beams, one of them RPBE), the mean absolute error was 0.41 eV (46% of the mean size) in rev-vdW-DF2, 0.50 (55%) in r²SCAN+rVV10, 0.35 (39%) in optB88-vdW and 0.16 (18%) in RPBE. On average rev-vdW-DF2 put the 7 from the gas 0.56 eV (77%) too low, the 5 splittings on the surface 0.29 eV (31%) too low and the 3 recombinations 0.28 eV (22%) too high. In rev-vdW-DF2, 29 differences between them of over 0.2 eV (0.87 on average) were 58% off, and 86% had the right sign. So rev-vdW-DF2 missed our pass mark (0.2 eV and 25%, with differences under 50% off and 85% right in sign). RPBE met it. Trends between faces are barely tested. No measured case had a halogen, a precursor or a large ligand, or was on Mo or a silicide.", "In all 26 whole reactions that were checked against tabulated enthalpies (of metal halides, carbonyls and RuO₄), all four methods put the way from the gaseous precursor to the film too far uphill, by a mean 1.6 to 1.9 eV a molecule (47% to 57% of the mean size). Their spread doesn't show this error, and how it's shared among the steps is unknown.", "A random 162 steps were searched again on PET-MAD alone, about three times as hard and from another seed. In rev-vdW-DF2 its top was over 0.1 eV lower (about 14% of a typical barrier) in 24, and that much higher in 11. Only 10 of the lower ones were converged saddles that lead to the products, and those were at most 0.5 eV lower.", "As a test of the program alone, VASP made r²SCAN+rVV10 single points on the same structures for 1099 steps of smaller fragments without spin. Its barriers differed from our DFT code's by a mean 0.004 eV (0.6% of their mean size), and by at most 0.03."], "outcome": "The top is a saddle that was converged on DFT's forces, with a negative curvature along its mode. DFT relaxations from its two sides gave the structures before and after it. Those could stop at 0.05 eV/Å, so either may be a shelf and no true minimum. It's the highest point of a path of several stages, not all of which DFT followed.", "top_above_the_reactants_eV": {"rev-vdW-DF2": 0.49, "r²SCAN+rVV10": 0.64, "optB88-vdW": 0.55, "RPBE": 0.6, "range": "0.15 eV, 26% of their mean size (0.15 eV without RPBE)"}, "reaction_energy_eV": {"rev-vdW-DF2": -1.22, "r²SCAN+rVV10": -0.97, "optB88-vdW": -1.18, "RPBE": -2.15, "range": "1.18 eV, 86% of their mean size (0.25 eV without RPBE)", "signs": "agree"}, "rates": {"about": "By transition-state theory, at kT/h over the highest in free energy of the top and the two sides, with no tunnelling, diffusion or count of equivalent paths. Where two fragments meet, a constant is per site, and is to be multiplied by both coverages. The adsorbate's atoms vibrate harmonically on a rigid slab, with imaginary modes and those under 50 cm⁻¹ raised to that, which understates the entropy of what is loosely bound.", "°C": [200, 300, 400], "forward": {"rev-vdW-DF2_zero_point_change_to_the_top_eV": -0.03, "rev-vdW-DF2_prefactor_over_the_top_at_300_°C_per_s": "4.7e+12", "log10_rate_constant_per_s": {"rev-vdW-DF2": [7.7, 8.6, 9.2], "r²SCAN+rVV10": [6.1, 7.3, 8.1], "optB88-vdW": [7.1, 8.1, 8.8], "RPBE": [6.5, 7.6, 8.4], "range": [1.6, 1.3, 1.1], "range_without_RPBE": [1.6, 1.3, 1.1]}}, "backward": {"rev-vdW-DF2_zero_point_change_to_the_top_eV": -0.18, "rev-vdW-DF2_prefactor_over_the_top_at_300_°C_per_s": "7.9e+10", "log10_rate_constant_per_s": {"rev-vdW-DF2": [-5.5, -2.6, -0.6], "r²SCAN+rVV10": [-4.3, -1.7, 0.2], "optB88-vdW": [-5.7, -2.8, -0.7], "RPBE": [-16.5, -11.7, -8.3], "range": [12.2, 10.0, 8.5], "range_without_RPBE": [1.4, 1.1, 0.9]}}}, "in_rev-vdW-DF2": {"apart": {"Ni(iPr-amd)2*": "Ni to 2 Al and 2 Ni; N to 1 Al (×2)", "H*": "H to 1 Al and 2 Ni", "Ni(iPr-amd)*": "Ni to 2 Al and 2 Ni; N to 1 Al", "HiPr-amd*": "N to 1 Al"}, "along_the_path": {"before": {"eV_against_the_top_on_the_structures_mesh": -0.43, "parting_Ni1–N7_Å": 2.0, "forming_N18–H56_Å": 2.29, "bonded": "Ni to 2 Al and 2 Ni; N to 1 Al (×2); H to 1 Ni"}, "top": {"eV_against_the_top_on_the_structures_mesh": 0.0, "parting_Ni1–N7_Å": 1.99, "forming_N18–H56_Å": 1.46, "bonded": "Ni to 2 Al and 2 Ni; N to 1 Al (×2)"}, "after": {"eV_against_the_top_on_the_structures_mesh": -0.76, "parting_Ni1–N7_Å": 2.04, "forming_N18–H56_Å": 1.03, "bonded": "Ni to 2 Al and 2 Ni; N to 1 Al"}}, "at_the_top": {"bonds_to_the_slab_Å": {"Ni1–Ni(s)": [2.61, 2.69], "Ni1–Al(s)": [2.69, 2.83], "N7–Al(s)": [2.13], "N45–Al(s)": [2.0]}, "own_bonds_Å": {"C2–C6": 1.5, "Ni1–N7": 1.99, "C6–N7": 1.4, "N7–C8": 1.51, "C8–C10": 1.52, "C8–C14": 1.54, "C6–N18": 1.3, "N18–C19": 1.48, "C19–C21": 1.52, "C19–C25": 1.53, "C29–C33": 1.5, "Ni1–N34": 2.13, "C33–N34": 1.29, "N34–C35": 1.48, "C35–C37": 1.53, "C35–C41": 1.53, "Ni1–N45": 1.99, "C33–N45": 1.42, "N45–C46": 1.51, "C46–C48": 1.53, "C46–C52": 1.53, "Ni1–H56": 1.72}, "bader_charge_e": -0.69, "bader_charges_e": {"Ni1": 0.46, "C2": 0.0, "C6": 0.95, "N7": -1.2, "C8": 0.31, "C10": -0.01, "C14": 0.02, "N18": -1.09, "C19": 0.33, "C21": 0.01, "C25": 0.03, "C29": -0.0, "C33": 0.96, "N34": -1.13, "C35": 0.34, "C37": 0.02, "C41": 0.01, "N45": -1.24, "C46": 0.31, "C48": 0.0, "C52": 0.01}, "work_function_eV": {"clean": 4.87, "with_it": 3.29}, "d_band_centre_of_the_bonded_atoms_when_clean_eV": -1.54, "largest_move_of_a_slab_atom_Å": 0.36, "wavenumbers_cm-1": "1149i 42 43 55 65 76 80 87 96 103 111 112 122 125 136 142 150 164 165 186 187 206 209 211 214 221 224 238 246 248 253 256 268 280 283 299 303 307 328 349 354 372 394 404 409 431 437 459 470 506 551 576 594 621 629 684 714 759 779 793 800 858 861 890 894 896 903 904 911 918 930 931 947 949 980 995 1007 1009 1010 1081 1091 1099 1105 1109 1115 1121 1126 1141 1143 1148 1156 1190 1208 1259 1276 1280 1288 1311 1320 1323 1329 1337 1339 1341 1342 1342 1348 1348 1359 1361 1363 1366 1400 1410 1411 1413 1420 1420 1423 1426 1428 1429 1434 1439 1440 1442 1445 1448 1450 1455 1456 1466 1552 1612 2855 2880 2891 2907 2916 2917 2923 2929 2934 2936 2943 2948 2950 2978 2979 2981 2985 2990 2991 2991 2997 3003 3005 3009 3009 3010 3011 3014 3021 3028 3031 3033 3039 3049", "structure_Å": "Ni1 0.00 0.00 2.13; C2 3.63 -1.87 3.24; H3 3.61 -2.75 2.56; H4 4.59 -1.36 3.09; H5 3.59 -2.24 4.28; C6 2.49 -0.96 2.90; N7 1.27 -1.50 2.48; C8 0.89 -2.63 3.39; H9 1.72 -3.37 3.37; C10 -0.36 -3.38 2.95; H11 -0.13 -4.09 2.14; H12 -0.77 -3.97 3.79; H13 -1.14 -2.69 2.59; C14 0.75 -2.10 4.83; H15 0.44 -2.91 5.50; H16 0.00 -1.30 4.87; H17 1.69 -1.68 5.21; N18 2.58 0.35 2.91; C19 3.77 1.08 3.39; H20 4.66 0.75 2.81; C21 3.56 2.57 3.17; H22 4.48 3.12 3.42; H23 2.74 2.95 3.79; H24 3.33 2.79 2.11; C25 4.00 0.82 4.88; H26 3.11 1.11 5.46; H27 4.24 -0.23 5.11; H28 4.85 1.44 5.23; C29 -3.30 1.84 3.40; H30 -3.17 2.35 4.37; H31 -4.19 1.20 3.46; H32 -3.49 2.61 2.63; C33 -2.07 1.07 3.04; N34 -1.77 -0.16 3.30; C35 -2.60 -1.06 4.14; H36 -1.95 -1.93 4.32; C37 -2.91 -0.47 5.52; H38 -3.27 -1.28 6.18; H39 -3.68 0.30 5.49; H40 -2.00 -0.05 5.98; C41 -3.84 -1.59 3.42; H42 -3.57 -2.06 2.46; H43 -4.58 -0.80 3.21; H44 -4.33 -2.35 4.05; N45 -1.04 1.69 2.29; C46 -0.31 2.75 3.07; H47 0.60 2.93 2.47; C48 -1.05 4.08 3.20; H49 -0.33 4.86 3.50; H50 -1.85 4.05 3.95; H51 -1.48 4.39 2.23; C52 0.13 2.25 4.45; H53 0.75 3.01 4.94; H54 0.71 1.32 4.38; H55 -0.74 2.07 5.10; H56 1.55 0.71 1.94; Al(s) -1.20 1.78 0.29; Al(s) 1.18 -1.64 0.35; Ni(s) 1.17 0.86 -0.04; Ni(s) -1.17 -0.76 -0.17"}}, "notes": ["Whatever has over nine atoms other than H is in a wider cell than the rest. Each energy is taken against its own cell's clean slab."], "run_times": ["a search for a fragment's poses with the learned potential PET-MAD (167 atoms): 935 s on 16 vCPUs (AMD EPYC).", "a search for a step's saddles with the learned potential PET-MAD, 2 runs (168 atoms): 6,750 to 9,736 s each on 16 vCPUs (AMD EPYC).", "rev-vdW-DF2 search for a saddle and its ends in our DFT code, with the learned potential PET-MAD choosing the steps, 2 runs (168 atoms): 1,628 to 12,701 s each on 16 vCPUs (AMD EPYC).", "rev-vdW-DF2 relaxation of a slab in our DFT code (112 atoms): 39 s on 16 vCPUs (AMD EPYC).", "rev-vdW-DF2 single point on a slab in our DFT code, with a search for lower electronic states, 3 runs (112 to 168 atoms): 30 to 720 s each on 16 vCPUs (AMD EPYC, Intel Xeon).", "r²SCAN+rVV10 single point on a slab in our DFT code, with a search for lower electronic states, 2 runs (112 to 168 atoms): 181 to 633 s each on 16 vCPUs (AMD EPYC, Intel Xeon).", "optB88-vdW single point on a slab in our DFT code, with a search for lower electronic states, 2 runs (112 to 168 atoms): 49 to 256 s each on 16 vCPUs (AMD EPYC, Intel Xeon).", "RPBE single point on a slab in our DFT code, with a search for lower electronic states, 2 runs (112 to 168 atoms): 39 to 92 s each on 16 vCPUs (AMD EPYC, Intel Xeon).", "searches for saddles and their ends with a learned potential, and not DFT (168 atoms): 32 s on one shared H100.", "rev-vdW-DF2 force constants of an adsorbate by finite differences in our DFT code, 10 runs (168 atoms): 989 to 4,685 s each on 16 vCPUs (AMD EPYC, Intel Xeon)."]}